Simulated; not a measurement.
{"film": "amorphous Ga–Zn oxide (Ga:Zn = 1:1)", "defect": "one added H", "method": "Plane-wave PAW DFT in VASP 6.6.1, with the potentials In_d, Ga_d_GW, Zn, O and H, at 450 eV, in a periodic amorphous cell of about 72 metal atoms, made self-consistent at the one k-point (¼, ¼, ¼). Each run begins with a rough one in PBEsol, which in a charged cell gives a BRMIX warning, as it starts from neutral atoms. Every run is a single point at a structure that r²SCAN relaxed in our DFT code, in a cell that a learned potential had quenched. A defect's structure is a minimum from a search about one site. It needn't be the lowest there, nor its charge the stable one. The cell has one defect for about 100 O, and a uniform background cancels any charge. Its O are matched to the perfect film's by the least movement, which also names any vacant site, and a distance from the defect is from the nearest of that site and its H. r²SCAN and LAK are meta-GGAs, and HSE06 is a screened hybrid. A shift is a core electron's binding energy, as XPS sees it, less its element's mean in the perfect cell. An initial-state shift has no hole, and is that of the depth of r²SCAN's 1s level, for the metals too. A shift with the hole comes from the cost in total energy of taking an electron from one atom's O 1s, In 3d, Ga 2p or Zn 2p shell and out of the cell, while the valence electrons relax, without spin, and the atoms and the other core electrons are held. That cost less the 1s level's depth is set against its mean over eight O, or two atoms of that metal, drawn at random from the perfect cell, and the difference is added to the initial-state shift. A defect's cell is aligned with the perfect one on the levels of the half of the atoms that lie furthest from the defect. The atoms described are any hydroxyl's O, the nearest metal to any H on metal and, where electrons are trapped, the nearby metal or pair of metals whose spheres gain most s electrons in r²SCAN. Beside an H, those must also match the metals that hold the electrons in our DFT code. If that leaves no O or no metal, the most changed one is added, which is that within 4 Å whose 1s level the defect moves most, up or down. In, Ga and Zn count as bonded to O within 2.65, 2.35 and 2.5 Å, and to H within 2.45, 2.2 and 2.25, and H to O within 1.3.", "film's_making": "The film is modelled by 8 cubic, periodic and stoichiometric cells of 162 atoms, with no surface and no hydrogen of their own. A learned potential cooled each from a melt, at 10 K/ps from 1,900 to 700 K, at no pressure. r²SCAN relaxed the cells to zero pressure, though a cube keeps a shear stress of about 1 GPa, and aged them: it put a vacancy (neutral, and +2) or a proton at each O, or a hydride beside each metal atom, relaxed, undid that and relaxed again, and kept any form that was over 0.04 eV lower with no O–O or metal–metal bond. A wider search can still find lower ones. A sputtered or ALD film isn't made so, and its structure may differ.", "known_errors": "An initial-state shift can have the wrong sign beside a defect: in our first 450 or so defects, r²SCAN's hole added 0.4 to 1.0 eV at a hydroxyl, and took 0.3 to 1.0 eV from a metal with trapped electrons, 0.2 ± 0.1 from a hydride's metal and 0.1 ± 0.2 from an O beside a vacancy. Beside a charged defect that was alone, with no free carriers, the shifts would be roughly 0.2 eV higher for each positive charge and lower for each negative one, which can be 100% of them, and that isn't added. The few drawn atoms leave the zero of the shifts with a hole unsure by about 0.04 eV, or 8% of a shift of 0.5 eV. In five defects' cells, a cutoff of 600 eV or four k-points moved r²SCAN's shifts by at most 0.01 eV, or 2% of their mean size. Between gases, such shifts were within about 5% of those of PySCF with all electrons, though each metal had only two or three gases. No larger cell was tried, and no second code has repeated a film.", "lab_check": "Against hydroxyls' measured O 1s shifts in eight crystalline hydroxides and oxyhydroxides, r²SCAN's were 14% (0.16 eV) off on average, mostly too small, which passes our bar of 25%. LAK's and HSE06's were 12% off. In amorphous InGaZnO₄, ZnGa₂O₄ and ZnAl₂O₄, seven separations of O 1s from a metal's line, less the same in that metal's own oxide, were 92% (0.23 eV) off in r²SCAN, which misses that bar, though the sources themselves scatter by 0.1 to 0.3 eV. The shifts of metal–metal bonds in GaSe and InSe had the right sign and were 33% too small, but are too few for a test. No shift at a vacancy or a hydride was checked.", "series": "XPS shifts: added H atoms in amorphous Ga–Zn oxide (Ga:Zn = 1:1)", "cell": {"name": "cell 4, site 148", "atoms_with_no_defect": "Ga36 Zn36 O90", "side_Å": 12.64, "film's_density_g/cm³": 5.17}, "charge": "−1", "hydrogen_is": "a hydroxyl", "atoms_within_4_Å_of_the_defect_or_described_below,_by_their_numbers_in_this_cell,_xyz_in_Å": "H 162: 0.00 0.00 0.00; O 151: -0.25 -0.64 0.70; O 148: 0.34 1.59 -0.80; Zn 71: 1.03 -0.29 2.05; Zn 57: -1.90 0.13 1.46; O 108: 1.76 -0.76 -1.48; Ga 21: 1.10 0.76 -2.27; Zn 67: 0.83 -2.45 -1.20; O 145: 2.60 0.63 1.18; Ga 10: -1.03 2.74 -0.26; Zn 51: 1.85 2.26 0.43; O 91: -1.86 2.19 1.43; O 115: -3.19 -0.59 0.16; O 116: -0.91 -2.39 -2.05; Zn 56: -2.55 -1.87 -1.03; Zn 60: 3.29 -0.42 -0.35; O 88: -2.48 2.10 -1.32; O 114: -0.04 0.37 -3.66; O 155: 0.36 3.53 0.99; Ga 5: -1.11 -1.10 -3.46; Zn 41: -3.57 0.54 -1.40; O 87: 1.30 -3.78 0.13; Ga 28: 1.35 0.18 4.30", "about_this_form": ["Its H is bonded as at charge +1, and metals nearby trap the two further electrons. Except in Ga-rich films with no In, such forms nearly always lie over their site's form at +1 in HSE06, even with the Fermi level at the conduction edge.", "The film doesn't go back once this defect is undone, so its changes include a lasting rearrangement."], "atoms": [{"line": "O 1s of atom 151", "is": "a hydroxyl's O", "neighbours_(and_how_many_O_each_metal_has)": "Zn at 1.89 Å (2 O), Zn at 1.97 Å (4 O); H at 0.984 Å", "from_the_defect_Å": 0.98, "in_the_perfect_film": "Ga at 1.86 Å (4 O), Zn at 1.86 Å (4 O), Zn at 1.93 Å (4 O)", "moved_from_there_Å": 1.54, "initial-state_shift_in_r²SCAN_eV": 0.41, "of_which_the_change_from_the_perfect_film_eV": 0.42, "shift_with_the_hole_eV": {"r²SCAN": 0.84, "LAK": 0.95, "HSE06": 0.85}}, {"line": "Zn 2p of atom 71", "is": "a metal with a share of the trapped electrons", "neighbours": "O at 1.89 and 2.01 Å; nearest metal Ga at 2.32 Å", "from_the_defect_Å": 2.31, "in_the_perfect_film": "O at 1.86, 1.97, 1.99 and 2.12 Å; nearest metal Zn at 2.77 Å", "moved_from_there_Å": 1.45, "s_electrons_gained_in_r²SCAN": 0.13, "initial-state_shift_in_r²SCAN_eV": 1.2, "of_which_the_change_from_the_perfect_film_eV": 0.96, "shift_with_the_hole_eV": {"r²SCAN": 0.6, "LAK": 0.57, "HSE06": 0.55}}, {"line": "Ga 2p of atom 28", "is": "a metal with a share of the trapped electrons", "neighbours": "O at 1.87, 1.90 and 1.92 Å; nearest metal Zn at 2.32 Å", "from_the_defect_Å": 4.51, "in_the_perfect_film": "O at 1.81, 1.83, 1.86 and 1.91 Å; nearest metal Zn at 2.87 Å", "moved_from_there_Å": 0.68, "s_electrons_gained_in_r²SCAN": 0.12, "initial-state_shift_in_r²SCAN_eV": -0.08, "of_which_the_change_from_the_perfect_film_eV": 0.36, "shift_with_the_hole_eV": {"r²SCAN": -0.45, "LAK": -0.48, "HSE06": -0.52}}], "other_atoms_within_4_Å": {"columns": "the atom (and its neighbours), its distance from the defect in Å, its initial-state shift in r²SCAN, and the change in that from the perfect film, in eV", "rows": ["O 148 (Ga2Zn, was Ga2Zn2) 1.81 -0.18 -0.18", "Zn 57 (4 O) 2.40 -0.03 0.08", "O 108 (GaZn2, was GaZn3) 2.42 -0.50 -0.62", "Ga 21 (4 O) 2.63 -0.35 -0.47", "Zn 67 (4 O) 2.85 -0.09 0.00", "O 145 (Zn4) 2.92 0.33 0.71", "Ga 10 (5 O) 2.94 0.26 0.18", "Zn 51 (5 O) 2.95 0.09 0.32", "O 91 (Ga2Zn) 3.20 0.40 0.25", "O 115 (Zn4) 3.25 -0.51 -0.26", "O 116 (GaZn3) 3.28 0.27 0.02", "Zn 56 (4 O) 3.33 0.15 -0.12", "Zn 60 (4 O, was 6 O) 3.34 -0.17 0.46", "O 88 (Ga2Zn) 3.51 -0.46 0.00", "O 114 (Ga2Zn) 3.68 -0.18 -0.30", "O 155 (Ga2Zn2, was Ga2Zn) 3.68 0.19 0.38", "Ga 5 (4 O) 3.80 -0.03 -0.06", "Zn 41 (4 O) 3.87 -0.49 -0.17", "O 87 (Ga2Zn) 4.00 -0.28 0.05"]}, "initial-state_shifts_in_r²SCAN_of_the_cell's_89_O_other_than_a_hydroxyl's": {"mean_change_from_the_perfect_film_of_the_10_within_4_Å_eV": 0.01, "greatest_eV": {"here": 1.34, "at_the_same_sites_in_the_perfect_film": 1.13}, "number_over_+0.8_eV": {"here": 2, "at_the_same_sites_in_the_perfect_film": 2}}, "rough_addition_to_the_shifts_beside_the_defect_if_it_were_alone,_with_no_background_or_free_carriers,_as_a_point_charge_in_the_film's_calculated_static_permittivity_eV": -0.25, "mean_seconds_for_one_hole_on_16_vCPUs,_with_the_last_two_starting_from_r²SCAN's_orbitals": {"the start in PBEsol": 263, "r²SCAN": 313, "LAK": 360, "HSE06": 3011}, "run_times": ["r²SCAN ground state, with core levels and field gradients, in VASP, 2 runs (162 to 163 atoms): 352 to 850 s each on 16 vCPUs (AMD EPYC, Intel Xeon).", "single points with a core hole in r²SCAN, then LAK, then HSE06, in VASP, 3 runs (163 atoms): 2,563 to 5,231 s each on 16 vCPUs (AMD EPYC).", "LAK ground state, with core levels and field gradients, in VASP (163 atoms): 711 s on 16 vCPUs (AMD EPYC).", "HSE06 ground state, with core levels and field gradients, in VASP (163 atoms): 3,663 s on 16 vCPUs (AMD EPYC)."]}